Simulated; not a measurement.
{"material": "amorphous SiO₂/largely crystalline HfO₂ with an oxide layer of 75% P and 25% Pr", "family": "dipole layers between amorphous silica and largely crystalline hafnia", "design": {"dopant": "P", "codopant": "Pr", "share": 25}, "added_cations_1e14_per_cm2": {"P": 5.44, "Pr": 1.81}, "method": "Learned potentials made this structure. NEP89 quenched the two films, and PET-MAD relaxed them, and then, with every mass set to 25 u, melted the middle of the stack at 5000 K, held it at 3200 K for 4.5 ps, cooled it to 1400 K in 9 ps and then to 100 K, and relaxed it. r²SCAN in our DFT code at 500 eV (PAW, Γ point, dipole correction) then relaxed it for up to 12 steps, towards 0.12 eV/Å. Atoms tagged 0 stayed where the potentials put them, and those tagged 2 moved as one body. The undoped stacks' and crystalline oxides' values were calculated beforehand in our DFT code, with the same PAW files. A threshold shift is the vacuum step of a blank, which is the same stack with a layer of HfO₂, less this stack's. The learned potential is poor for open 4f shells, so it melted La in place of Pr, and only the DFT relaxation tells the two apart. There Pr is trivalent, with its 4f electrons held in the core, so their levels are left out of the gap. In trials with P alone, no chain of bonds joined the silica to the hafnia in 3 of 16 cells. The shift of such a cell is that of two separate faces with the oxide between them, and not of a bonded gate stack.", "check_against_measurements": "This method missed its check: for six elements, differences between mean shifts were 0.32 V off, where 0.25 was allowed and predicting no change gives 0.44. That supports a large change's direction, and not its size. The other quantities are unchecked. No measured shift was compared for P. No measured shift was compared for Pr.", "limits": "There is no silicon channel, gate metal or fixed charge, and the layer was put at the interface by hand. The potentials have no explicit long-range electrostatics. PET-MAD's energies favour large dipoles more than r²SCAN's do, so it probably exaggerates differences between layers. The slab's free faces can set its gap. The melt's height is fixed by an assumed volume for each oxide, which the added thickness mostly repeats.", "note": "This is one small glass. Its step scatters from glass to glass by 0.6 to 1.2 V, depending on the layer, so only the mean of many is a prediction. A state's shares are as our DFT code divides it among the atoms, and another division would give other shares.", "caution": "Some of these results are doubtful; see the notes after them.", "zero_of_the_shifts": "The blank only adds HfO₂ to HfO₂, which should shift nothing, yet its vacuum step lies 0.26 ± 0.05 V from that of the stack with no layer, for an unknown cause. So the zero of these shifts is unsure by about that much, and those from the blank were mostly more negative than the measured ones.", "threshold_shift_of_all_cells_V": {"mean": -0.481, "standard_error": 0.098, "cells": 127, "mean_from_the_stack_with_no_layer": -0.208}, "r2SCAN": {"vacuum_step_hafnia_less_silica_eV": -1.125, "slab_gap_eV": 4.139, "highest_filled_state_shares": {"O": 0.94, "Si": 0.0, "Hf": 0.01, "Pr": 0.0, "P": 0.04}, "lowest_empty_state_shares": {"O": 0.38, "Si": 0.0, "Hf": 0.6, "Pr": 0.02, "P": 0.0}, "threshold_shift_V": -0.289, "largest_force_left_eV_per_angstrom": 0.049, "dopants": {"P": {"effective_coordination_number": 3.89, "oxygen_bond_angstrom": 1.535, "share_of_its_oxygens_on_Si": 0.17, "share_of_its_oxygens_on_Hf": 0.52}, "Pr": {"effective_coordination_number": 6.08, "oxygen_bond_angstrom": 2.441, "share_of_its_oxygens_on_Si": 0.0, "share_of_its_oxygens_on_Hf": 0.69}}, "Si_O_Si_bridges": 46, "oxygens_on_one_Si": 4, "O_O_bonds": 0}, "structure_from_the_learned_potentials": {"cell_angstrom": [10.5, 10.5, 30.0], "elements": "O O O O O Si Si O Si Si Si O Si Si O O O Si O Si Si O O Si Si Si O O O O O Si O O O O O O O O Si O O O Si O O O O O O O O Si O O O Si Si O Si Si Si O Si O Si O O O O O Hf O O O Hf O Hf O O O O O O O Hf O O O Hf Hf O O O O Hf O O O O O O Hf Hf O Hf O Hf O O Hf O O Hf Hf O O Hf O Hf O Hf O Hf O Hf O O Hf O Hf O O Hf O O O O O O O Hf Hf O O O Pr Pr P O O O O O O P O O P O P P O O O P O O O", "tags": "10101100000011110010110100110001001100111010000101011100101101001011011021122222121211221221222121211111111222211122211221121112221212122121121111111111111111111111111111", "positions_angstrom": [[0.824, 6.512, 11.314], [6.463, 9.793, 5.189], [8.506, 6.162, 12.069], [7.145, 3.904, 5.57], [6.236, 4.718, 12.164], [9.313, 1.027, 8.961], [5.062, 9.721, 6.027], [4.737, 3.018, 6.113], [2.286, 0.317, 6.106], [1.471, 7.931, 7.376], [6.609, 5.971, 8.462], [3.157, 4.156, 7.843], [1.952, 6.95, 10.186], [9.71, 6.482, 11.006], [1.216, 7.775, 8.982], [3.205, 7.935, 10.492], [5.326, 6.929, 8.088], [5.747, 4.28, 6.305], [1.89, 0.988, 16.553], [3.699, 2.698, 7.303], [10.363, 9.462, 11.095], [4.823, 2.565, 11.075], [3.79, 0.089, 5.471], [5.39, 3.347, 12.373], [8.681, 3.822, 6.138], [6.807, 9.943, 8.456], [10.079, 10.444, 9.868], [4.412, 9.43, 11.998], [4.597, 8.189, 5.917], [6.177, 4.528, 7.855], [0.676, 4.201, 8.482], [3.797, 1.913, 9.987], [8.748, 3.639, 7.758], [8.982, 10.395, 5.25], [9.546, 8.09, 10.7], [6.801, 5.978, 10.031], [1.889, 9.407, 6.818], [8.011, 6.479, 7.741], [9.574, 2.453, 9.723], [7.695, 0.747, 8.906], [2.164, 4.182, 9.098], [4.516, 2.015, 8.522], [6.168, 2.209, 13.211], [9.978, 0.842, 7.466], [9.97, 1.032, 5.85], [5.452, 10.163, 7.566], [8.366, 7.775, 5.427], [2.458, 2.851, 9.984], [2.732, 6.909, 7.123], [1.478, 9.457, 11.432], [0.962, 0.732, 5.242], [2.424, 4.547, 14.936], [3.347, 0.361, 10.222], [3.067, 9.474, 11.036], [9.45, 2.54, 5.491], [2.49, 1.681, 6.98], [6.263, 7.549, 12.016], [7.912, 9.303, 5.768], [5.96, 9.083, 11.507], [6.319, 9.265, 9.905], [9.066, 6.73, 6.482], [6.934, 6.094, 11.63], [4.341, 6.862, 6.778], [4.889, 5.607, 5.873], [6.98, 0.847, 13.482], [9.337, 5.275, 5.8], [9.694, 3.918, 9.038], [6.797, 10.179, 12.383], [0.046, 7.358, 6.812], [2.603, 5.522, 9.859], [9.443, 5.245, 9.946], [7.828, 9.237, 7.402], [9.567, 9.347, 23.271], [1.345, 3.842, 19.383], [6.747, 2.852, 19.996], [0.18, 0.598, 22.992], [6.898, 7.597, 24.362], [5.747, 2.347, 24.801], [4.308, 2.346, 23.282], [2.939, 9.339, 24.744], [9.419, 9.166, 21.136], [0.495, 5.848, 24.807], [8.513, 1.298, 13.61], [5.748, 5.851, 24.801], [9.291, 4.227, 19.097], [4.066, 1.773, 17.073], [6.899, 4.098, 24.367], [2.938, 5.842, 24.755], [6.883, 5.857, 20.054], [0.18, 4.096, 22.995], [9.564, 2.348, 23.274], [5.184, 5.697, 18.993], [2.902, 0.596, 22.796], [5.428, 4.096, 22.985], [2.939, 2.338, 24.76], [9.328, 5.836, 21.149], [9.566, 5.848, 23.27], [9.425, 2.593, 21.132], [0.495, 2.345, 24.811], [4.244, 3.855, 19.176], [4.788, 0.788, 19.545], [9.542, 0.503, 18.811], [9.591, 7.506, 19.175], [3.007, 0.527, 20.702], [8.192, 7.642, 20.658], [3.508, 9.87, 17.764], [10.314, 0.456, 16.697], [5.429, 7.594, 22.976], [4.31, 5.844, 23.281], [2.905, 7.584, 22.796], [8.186, 2.351, 24.739], [5.237, 9.373, 19.074], [4.368, 7.564, 19.14], [4.153, 5.783, 20.986], [1.647, 7.593, 24.381], [1.646, 4.093, 24.387], [8.155, 4.097, 22.782], [1.592, 5.918, 20.859], [8.051, 4.117, 20.685], [8.155, 0.602, 22.782], [6.896, 0.598, 24.365], [3.621, 2.377, 21.24], [2.864, 7.572, 20.645], [8.186, 9.348, 24.732], [2.855, 4.173, 20.697], [1.46, 1.174, 19.697], [0.094, 9.36, 19.402], [2.903, 4.085, 22.803], [0.496, 9.345, 24.808], [4.312, 9.344, 23.273], [1.72, 9.253, 20.639], [1.648, 0.594, 24.383], [0.523, 9.362, 17.477], [0.183, 7.598, 22.987], [0.118, 5.731, 19.441], [5.748, 9.347, 24.795], [8.187, 5.851, 24.734], [1.731, 7.411, 18.816], [8.157, 7.595, 22.78], [4.2, 9.273, 21.047], [8.418, 10.163, 16.334], [5.426, 0.598, 22.98], [5.564, 2.376, 18.552], [10.305, 2.291, 19.343], [9.697, 9.948, 12.503], [4.097, 3.829, 13.27], [0.019, 0.365, 14.673], [2.06, 3.431, 16.992], [4.481, 8.187, 15.443], [2.07, 6.638, 17.492], [10.479, 2.434, 17.29], [0.28, 1.765, 12.541], [6.087, 9.462, 17.039], [6.793, 1.348, 17.233], [3.18, 5.619, 17.844], [4.157, 6.248, 14.071], [3.316, 0.453, 16.683], [6.922, 8.83, 19.769], [5.607, 6.423, 16.922], [6.982, 0.071, 16.425], [7.17, 5.177, 15.292], [6.095, 5.077, 16.269], [10.001, 0.796, 13.305], [6.459, 0.222, 14.936], [3.76, 10.358, 15.354], [6.234, 4.237, 17.58], [3.801, 4.83, 14.425], [0.798, 5.757, 17.347], [4.771, 4.363, 15.633], [2.476, 7.491, 16.322]]}, "structure_after_r2SCAN": {"cell_angstrom": [10.5, 10.5, 30.0], "elements": "O O O O O Si Si O Si Si Si O Si Si O O O Si O Si Si O O Si Si Si O O O O O Si O O O O O O O O Si O O O Si O O O O O O O O Si O O O Si Si O Si Si Si O Si O Si O O O O O Hf O O O Hf O Hf O O O O O O O Hf O O O Hf Hf O O O O Hf O O O O O O Hf Hf O Hf O Hf O O Hf O O Hf Hf O O Hf O Hf O Hf O Hf O Hf O O Hf O Hf O O Hf O O O O O O O Hf Hf O O O Pr Pr P O O O O O O P O O P O P P O O O P O O O", "tags": "10101100000011110010110100110001001100111010000101011100101101001011011021122222121211221221222121211111111222211122211221121112221212122121121111111111111111111111111111", "positions_angstrom": [[0.821, 6.516, 11.31], [6.463, 9.793, 5.189], [8.514, 6.165, 12.06], [7.145, 3.904, 5.57], [6.229, 4.737, 12.141], [9.314, 1.023, 8.956], [5.062, 9.721, 6.027], [4.737, 3.018, 6.113], [2.286, 0.317, 6.106], [1.471, 7.931, 7.376], [6.609, 5.971, 8.462], [3.157, 4.156, 7.843], [1.948, 6.948, 10.182], [9.71, 6.481, 10.994], [1.218, 7.781, 8.979], [3.199, 7.935, 10.489], [5.326, 6.929, 8.088], [5.747, 4.28, 6.305], [1.876, 0.932, 16.414], [3.699, 2.698, 7.303], [10.365, 9.457, 11.061], [4.842, 2.564, 11.041], [3.79, 0.089, 5.471], [5.373, 3.372, 12.336], [8.681, 3.822, 6.138], [6.807, 9.943, 8.456], [10.1, 10.424, 9.821], [4.412, 9.423, 11.984], [4.597, 8.189, 5.917], [6.177, 4.528, 7.855], [0.676, 4.201, 8.482], [3.796, 1.911, 9.983], [8.748, 3.639, 7.758], [8.982, 10.395, 5.25], [9.549, 8.083, 10.67], [6.811, 5.996, 10.026], [1.889, 9.407, 6.818], [8.011, 6.479, 7.741], [9.572, 2.448, 9.719], [7.695, 0.747, 8.908], [2.164, 4.179, 9.098], [4.516, 2.015, 8.522], [6.143, 2.253, 13.205], [9.978, 0.842, 7.466], [9.97, 1.032, 5.85], [5.452, 10.163, 7.566], [8.366, 7.775, 5.427], [2.458, 2.847, 9.978], [2.732, 6.909, 7.123], [1.475, 9.457, 11.43], [0.962, 0.732, 5.242], [2.369, 4.483, 14.856], [3.35, 0.358, 10.213], [3.065, 9.475, 11.033], [9.45, 2.54, 5.491], [2.49, 1.681, 6.98], [6.285, 7.572, 12.012], [7.912, 9.303, 5.768], [5.96, 9.095, 11.489], [6.316, 9.251, 9.886], [9.066, 6.73, 6.482], [6.94, 6.11, 11.627], [4.341, 6.862, 6.778], [4.889, 5.607, 5.873], [6.959, 0.886, 13.429], [9.337, 5.275, 5.8], [9.695, 3.913, 9.039], [6.78, 10.234, 12.315], [0.046, 7.358, 6.812], [2.597, 5.522, 9.854], [9.439, 5.251, 9.927], [7.828, 9.237, 7.402], [9.469, 9.256, 23.136], [1.276, 3.737, 19.257], [6.641, 2.775, 19.886], [0.082, 0.506, 22.856], [6.801, 7.505, 24.227], [5.65, 2.256, 24.666], [4.21, 2.254, 23.146], [2.841, 9.247, 24.608], [9.326, 9.072, 21.003], [0.397, 5.756, 24.672], [8.5, 1.329, 13.54], [5.65, 5.759, 24.666], [9.212, 4.134, 18.969], [4.053, 1.738, 16.851], [6.802, 4.006, 24.232], [2.84, 5.75, 24.62], [6.803, 5.772, 19.919], [0.083, 4.004, 22.859], [9.467, 2.256, 23.139], [5.11, 5.614, 18.849], [2.804, 0.504, 22.661], [5.33, 4.004, 22.85], [2.841, 2.246, 24.625], [9.251, 5.745, 21.016], [9.468, 5.756, 23.135], [9.336, 2.508, 20.997], [0.398, 2.253, 24.676], [4.153, 3.755, 19.023], [4.649, 0.697, 19.347], [9.468, 0.417, 18.671], [9.525, 7.417, 19.05], [2.925, 0.44, 20.575], [8.114, 7.546, 20.516], [3.563, 9.762, 17.426], [10.299, 0.379, 16.587], [5.331, 7.502, 22.841], [4.213, 5.752, 23.146], [2.807, 7.492, 22.66], [8.089, 2.259, 24.604], [5.174, 9.286, 18.926], [4.297, 7.493, 18.977], [4.076, 5.696, 20.831], [1.55, 7.501, 24.245], [1.548, 4.001, 24.252], [8.057, 4.006, 22.647], [1.518, 5.822, 20.735], [7.968, 4.029, 20.552], [8.057, 0.51, 22.647], [6.798, 0.506, 24.229], [3.552, 2.286, 21.103], [2.793, 7.48, 20.5], [8.089, 9.256, 24.597], [2.788, 4.078, 20.56], [1.365, 1.065, 19.588], [0.016, 9.288, 19.284], [2.805, 3.993, 22.668], [0.399, 9.253, 24.673], [4.214, 9.252, 23.138], [1.656, 9.153, 20.498], [1.55, 0.502, 24.247], [0.525, 9.301, 17.384], [0.086, 7.506, 22.851], [0.043, 5.637, 19.321], [5.65, 9.256, 24.659], [8.089, 5.76, 24.599], [1.649, 7.289, 18.69], [8.06, 7.504, 22.644], [4.13, 9.186, 20.895], [8.414, 10.086, 16.199], [5.328, 0.506, 22.844], [5.495, 2.293, 18.419], [10.223, 2.208, 19.206], [9.654, 9.961, 12.434], [4.034, 3.865, 13.146], [0.009, 0.35, 14.573], [2.022, 3.355, 16.889], [4.334, 8.16, 15.426], [1.971, 6.524, 17.361], [10.442, 2.353, 17.172], [0.268, 1.765, 12.463], [6.091, 9.312, 16.862], [6.767, 1.184, 17.22], [3.103, 5.528, 17.705], [4.064, 6.251, 14.032], [3.315, 0.423, 16.422], [6.85, 8.733, 19.612], [5.545, 6.373, 16.791], [6.974, -0.035, 16.325], [7.152, 5.114, 15.199], [6.054, 5.03, 16.148], [9.974, 0.807, 13.224], [6.448, 0.242, 14.865], [3.715, 10.378, 15.062], [6.161, 4.174, 17.458], [3.735, 4.816, 14.343], [0.714, 5.626, 17.222], [4.738, 4.321, 15.5], [2.335, 7.388, 16.194]]}, "notes_on_the_results": {"known_limit": "Where our DFT code holds a lanthanide's 4f shell in the core, it uses pslibrary's PAW files with an added f projector. That projector was set by agreement with VASP, so a repeat in VASP isn't wholly independent. "}, "run_times": ["melt and quench of 2 cells with the learned potential PET-MAD, 64 runs (170 atoms): 2,153 to 7,219 s each on 4 vCPUs (AMD EPYC, Intel Xeon).", "r²SCAN relaxation in our DFT code, 128 runs (170 atoms): 154 to 1,458 s each on 16 vCPUs (AMD EPYC, Intel Xeon).", "HSE06 single point in our DFT code, 4 runs (170 atoms): 589 to 889 s each on 16 vCPUs (AMD EPYC, Intel Xeon)."]}